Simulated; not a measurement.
{"formula": "Sr2SeS", "space_group": "P4/mmm", "property": "surface energy and band edges", "of": {"face": "(1 0 0)", "termination": "half a plane of SrSe, with SrS at 2.17 Å beneath it as cut"}, "method": {"name": "r²SCAN+rVV10 on a slab, with HSE06 for the band edges that are marked so", "program": "dft", "known_error": "In our tests on ten faces, ionisation energies were on average 0.4 eV off in HSE06 and 0.8 in r²SCAN, and up to 1.1 and 1.7 too low (MgO), and seven faces' affinities 0.3 and 0.4 eV off on average, and up to 0.9 and 1.2; the surface energy is untested."}, "notes": ["The cut leaves half of one plane on each side, and a face that ends in a whole plane can have very different values.", "The cut breaks 7.5 Sr–S (3.07 Å) and 7.5 Sr–Se (3.07 Å) bonds per nm², for the two new faces together.", "The slab is bare and stoichiometric. A learned potential (PET-OMat) chose its cut and starting positions, from which r²SCAN+rVV10 relaxed it, with its middle held. A reconstruction may have been missed.", "The remaining notes are on the crystal's structure and ground state.", "The gap in r²SCAN+rVV10 is typically 20 to 30% too narrow, by our tests."], "caution": "The crystal's structure or ground state is in some doubt; see the notes after the results.", "values": {"surface_energy_J_per_m2": 0.79, "ionisation_energy_eV": 5.05, "electron_affinity_eV": 2.35, "ionisation_energy_hse06_eV": 5.35, "electron_affinity_hse06_eV": 2.13, "gap_at_face_eV": 2.7, "tensile_surface_stress_averaged_over_directions_N_per_m": 0.4, "outer_atoms_move_out_from_slab_middle_A": {"Se": 0.04, "Sr": -0.29}}, "structure": {"cell": {"a": 4.337, "c": 6.133}, "sites": [["Sr", "1a", 0, 0, 0], ["Sr", "1d", 0.5, 0.5, 0.5], ["Se", "1b", 0, 0, 0.5], ["S", "1c", 0.5, 0.5, 0]], "relaxed_in": "r²SCAN+rVV10", "starting_structure": "a calculated one from the Open Quantum Materials Database", "slab": {"atoms": 48, "thickness_A": 26.0, "surface_cell": {"a": 6.13, "b": 8.67, "gamma": 90.0}}}, "ground_state": {"method": "r²SCAN+rVV10", "program": "dft", "energy_above_hull_meV_per_atom": 14, "magnetic_order": "none"}, "notes_on_the_results": {"notes": ["Another cut of this face gives 0.8 J/m².", "The remaining notes are on the crystal's structure and ground state.", "Another structure of this formula, one from the Materials Project in space group R-3m, lies 8 meV per atom below the crystal."]}, "run_times": {"this_property": ["The learned potential PET-OMat, first guess at the structure, which DFT may not use (4 atoms): 14 s on 4 vCPUs (AMD EPYC).", "The learned potential PET-OMat, screening and relaxations of candidate slabs, 3 runs (at most 128 atoms): from 24 s (1 face) to 1.7 min (12 faces) on 16 vCPUs (AMD EPYC), summing to 2.7 min.", "r²SCAN+rVV10 relaxation in a fixed cell, 7 runs (cell with vacuum): from 6 s (16 atoms, 16 k-points, 4 steps) to 60 s (48 atoms, 6 k-points, 5 steps) on 16 vCPUs, summing to 2.7 min.", "r²SCAN+rVV10 relaxation in a fixed cell (12 atoms, 16 k-points, cell with vacuum, 4 steps): 27 s on 4 vCPUs (Intel Xeon).", "r²SCAN+rVV10 single point, 11 runs: from 7 s (4 atoms, 128 k-points) to 49 s (32 atoms, 4 k-points, cell with vacuum) on 4 vCPUs (Intel Xeon), summing to 4.7 min.", "r²SCAN+rVV10 single point, 5 runs (cell with vacuum): from 19 s (28 atoms, 16 k-points) to 43 s (48 atoms, 12 k-points) on 16 vCPUs (Intel Xeon), summing to 2.6 min.", "r²SCAN+rVV10 single point with band energies, 4 runs (cell with vacuum): from 14 s (16 atoms, 25 k-points, bands at 23 k-points) to 99 s (48 atoms, 12 k-points, bands at 16 k-points) on 16 vCPUs (Intel Xeon), summing to 3.6 min.", "r²SCAN+rVV10 single point with band energies, 2 runs (4 atoms, bands at 1 k-point): 7 s (72 k-points) and 7 s (64 k-points) on 4 vCPUs (Intel Xeon).", "HSE06 single point with band energies (4 atoms, 72 k-points, bands at 1 k-point): 11 s on 16 vCPUs (AMD EPYC).", "HSE06 single point, 4 runs (cell with vacuum): from 20 s (20 atoms, 4 k-points) to 1.9 min (32 atoms, 4 k-points) on 16 vCPUs (Intel Xeon), summing to 4.2 min.", "Together these used 4.6 vCPU-hours.", "These runs were for 4 cuts of its faces together."]}}